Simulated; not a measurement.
{"formula": "C9H14O5", "space_group": "P2_1", "property": "band gap", "method": {"name": "HSE06, without phonons or spin–orbit coupling, but for the values that name the coupling", "program": "dft", "known_error": "In our tests on crystals of molecules or rare-gas atoms, HSE06's gap was 2 to 4.6 eV narrower than our G₀W₀'s and 3.8 narrower than one measured band gap, though 0.3 above one edge of absorption."}, "notes": ["HSE06's band edges were sought on its k-mesh, at points where the ground state's bands lie at or near their edges, and where its own levels pointed to a narrower gap. So a place that symmetry doesn't fix is usually taken from those bands, and is only rough.", "Coordinates of k are in the reciprocal axes of the conventional cell."], "values": {"band_gap_eV": 5.86, "gap_type": "indirect", "valence_top_at": "zone-boundary point k = (0.5, 0.5, −0.5)", "conduction_bottom_at": "near k = (0, 0.29, 0.5)", "least_direct_gap_eV": 5.89, "least_direct_gap_at": "near k = (0.06, 0.41, 0.38)", "band_gap_with_spin_orbit_eV": 5.86}, "structure": {"cell": {"a": 7.537, "b": 6.154, "c": 10.347, "beta": 102}, "sites": [["C", "2a", 0.0342, 0, 0.1296], ["C", "2a", 0.0904, 0.1963, 0.2157], ["C", "2a", 0.2221, 0.4593, 0.4689], ["C", "2a", 0.2392, 0.2219, 0.4338], ["C", "2a", 0.2833, 0.0751, 0.5526], ["C", "2a", 0.2919, 0.2577, 0.2263], ["C", "2a", 0.3443, 0.8895, 0.1457], ["C", "2a", 0.3828, 0.1315, 0.1311], ["C", "2a", 0.4154, 0.6762, 0.8431], ["H", "2a", 0.0006, 0.0447, 0.0255], ["H", "2a", 0.0003, 0.3321, 0.1772], ["H", "2a", 0.081, 0.4195, 0.8434], ["H", "2a", 0.119, 0.4789, 0.5279], ["H", "2a", 0.1844, 0.5598, 0.3803], ["H", "2a", 0.1765, 0.0861, 0.6091], ["H", "2a", 0.295, 0.9076, 0.5214], ["H", "2a", 0.3092, 0.431, 0.209], ["H", "2a", 0.3519, 0.5171, 0.5258], ["H", "2a", 0.3544, 0.5917, 0.9157], ["H", "2a", 0.3496, 0.6222, 0.7445], ["H", "2a", 0.3826, 0.2085, 0.9458], ["H", "2a", 0.4107, 0.1249, 0.6163], ["H", "2a", 0.394, 0.8508, 0.8504], ["O", "2a", 0.0772, 0.1461, 0.3476], ["O", "2a", 0.1743, 0.8333, 0.1474], ["O", "2a", 0.2927, 0.1931, 0.001], ["O", "2a", 0.3747, 0.1953, 0.3569], ["O", "2a", 0.4577, 0.7465, 0.1542]], "relaxed_in": "r²SCAN+rVV10", "starting_structure": "a measured one from the Crystallography Open Database"}, "ground_state": {"method": "r²SCAN+rVV10", "program": "dft", "energy_above_hull_meV_per_atom": 191, "band_gap_eV": 4.53, "magnetic_order": "none"}, "notes_on_the_results": {"notes": ["Spin–orbit coupling doesn't change the gap in r²SCAN on this structure, and so is taken not to change HSE06's.", "The remaining notes are on the crystal's structure and ground state.", "Its volume ends 5% smaller than in the measured structure from which it began. The calculation leaves out thermal and zero-point expansion."]}, "run_times": {"this_property": ["HSE06 single point with band energies (56 atoms, 12 k-points, bands at 9 k-points): 50 s on 16 vCPUs (Intel Xeon).", "r²SCAN single point, 2 runs (56 atoms): 9 s (24 k-points) and 39 s (80 k-points) on 16 vCPUs (Intel Xeon).", "r²SCAN single point with band energies, 4 runs (56 atoms, 24 k-points): from 10 s (bands at 29 k-points) to 42 s (bands at 47 k-points) on 16 vCPUs, summing to 2.1 min.", "r²SCAN+SOC single point with band energies (56 atoms, 24 k-points, with a search for the band edges over many further k-points): 2.9 min on 16 vCPUs (Intel Xeon).", "Together these used 1.8 vCPU-hours.", "Of these, the runs added for a study of the band edges with spin–orbit coupling (methods run: r²SCAN, r²SCAN+SOC) used 94 vCPU-minutes.", "A calculation may also rest on runs that weren't added for it."]}}